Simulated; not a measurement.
{"material": "amorphous SiO₂/largely crystalline HfO₂ with an oxide layer of 75% Sn and 25% Tm", "family": "dipole layers between amorphous silica and largely crystalline hafnia", "design": {"dopant": "Sn", "codopant": "Tm", "share": 25}, "added_cations_1e14_per_cm2": {"Sn": 5.44, "Tm": 1.81}, "method": "Learned potentials made this structure. NEP89 quenched the two films, and PET-MAD relaxed them, and then, with every mass set to 25 u, melted the middle of the stack at 5000 K, held it at 3200 K for 4.5 ps, cooled it to 1400 K in 9 ps and then to 100 K, and relaxed it. r²SCAN in our DFT code at 500 eV (PAW, Γ point, dipole correction) then relaxed it for up to 12 steps, towards 0.12 eV/Å. Atoms tagged 0 stayed where the potentials put them, and those tagged 2 moved as one body. The undoped stacks' and crystalline oxides' values were calculated beforehand in our DFT code, with the same PAW files. A threshold shift is the vacuum step of a blank, which is the same stack with a layer of HfO₂, less this stack's. The learned potential is poor for open 4f shells, so it melted Lu in place of Tm, and only the DFT relaxation tells the two apart. There Tm is trivalent, with its 4f electrons held in the core, so their levels are left out of the gap.", "check_against_measurements": "This method missed its check: for six elements, differences between mean shifts were 0.32 V off, where 0.25 was allowed and predicting no change gives 0.44. That supports a large change's direction, and not its size. The other quantities are unchecked. No measured shift was compared for Sn. No measured shift was compared for Tm.", "limits": "There is no silicon channel, gate metal or fixed charge, and the layer was put at the interface by hand. The potentials have no explicit long-range electrostatics. PET-MAD's energies favour large dipoles more than r²SCAN's do, so it probably exaggerates differences between layers. The slab's free faces can set its gap. The melt's height is fixed by an assumed volume for each oxide, which the added thickness mostly repeats.", "note": "This is one small glass. Its step scatters from glass to glass by 0.6 to 1.2 V, depending on the layer, so only the mean of many is a prediction. A state's shares are as our DFT code divides it among the atoms, and another division would give other shares.", "caution": "Some of these results are doubtful; see the notes after them.", "zero_of_the_shifts": "The blank only adds HfO₂ to HfO₂, which should shift nothing, yet its vacuum step lies 0.26 ± 0.05 V from that of the stack with no layer, for an unknown cause. So the zero of these shifts is unsure by about that much, and those from the blank were mostly more negative than the measured ones. This layer's mean shift is negative from the blank and positive from the stack with no layer, so the calculation doesn't show which way it moves a threshold.", "threshold_shift_of_all_cells_V": {"mean": -0.07, "standard_error": 0.075, "cells": 117, "mean_from_the_stack_with_no_layer": 0.19}, "r2SCAN": {"vacuum_step_hafnia_less_silica_eV": -0.674, "slab_gap_eV": 3.041, "highest_filled_state_shares": {"O": 0.96, "Si": 0.01, "Hf": 0.03, "Tm": 0.0, "Sn": 0.01}, "lowest_empty_state_shares": {"O": 0.61, "Si": 0.03, "Hf": 0.03, "Tm": 0.02, "Sn": 0.31}, "threshold_shift_V": -0.333, "largest_force_left_eV_per_angstrom": 0.052, "dopants": {"Sn": {"effective_coordination_number": 4.85, "oxygen_bond_angstrom": 2.023, "share_of_its_oxygens_on_Si": 0.46, "share_of_its_oxygens_on_Hf": 0.38}, "Tm": {"effective_coordination_number": 4.58, "oxygen_bond_angstrom": 2.2, "share_of_its_oxygens_on_Si": 0.67, "share_of_its_oxygens_on_Hf": 0.17}}, "Si_O_Si_bridges": 42, "oxygens_on_one_Si": 12, "O_O_bonds": 0}, "structure_from_the_learned_potentials": {"cell_angstrom": [10.5, 10.5, 29.0], "elements": "O Si O Si O O O O O O Si O Si O O O O Si O Si O O O Si O O Si O O O O Si Si Si O O Si O Si O O O O O O O Si Si Si O Si O Si Si O Si O O O O Si O Si Si O O O O O O Si O O Hf O O Hf Hf Hf Hf O Hf O O Hf O Hf Hf Hf Hf O Hf O O O Hf O O Hf Hf O O O O O O O O O O O Hf Hf O O O O O Hf O Hf Hf O Hf Hf O O O Hf O O O O O O O Hf O O O O O O O O Tm O Sn Tm O O O Sn Sn O O Sn O O O O O O O Sn Sn O", "tags": "01110011101001001010010001100110000011100011000111010000011110111111101121121222211212222111122112211222212212121121222121121112222112111112121111111111111111111111111", "positions_angstrom": [[3.092, 1.121, 7.469], [9.676, 3.909, 13.772], [5.486, 5.512, 9.431], [6.521, 8.157, 10.794], [2.183, 6.984, 5.678], [3.866, 6.94, 7.718], [2.087, 2.034, 9.68], [0.242, 6.364, 10.554], [0.158, 10.0, 11.365], [9.058, 6.115, 8.387], [1.679, 9.746, 10.776], [5.565, 9.463, 7.311], [1.804, 0.98, 8.435], [10.481, 4.266, 9.03], [3.583, 2.873, 5.655], [0.832, 9.074, 6.316], [9.336, 2.099, 10.14], [8.568, 6.41, 6.877], [1.698, 10.01, 9.176], [7.041, 9.083, 7.872], [3.903, 4.361, 7.952], [9.726, 5.045, 12.61], [1.005, 6.893, 7.99], [4.42, 4.039, 6.438], [9.868, 6.897, 5.987], [4.905, 8.141, 10.594], [5.65, 2.748, 12.064], [9.535, 0.22, 5.308], [8.294, 2.97, 7.938], [4.387, 2.427, 11.095], [2.25, 8.285, 11.188], [8.001, 0.454, 5.841], [0.483, 0.132, 6.043], [3.167, 1.306, 5.864], [6.786, 10.088, 5.103], [8.024, 4.979, 6.254], [3.054, 6.047, 13.663], [7.113, 6.67, 10.994], [6.642, 5.184, 10.518], [7.524, 7.674, 7.119], [7.779, 2.079, 5.662], [0.487, 0.898, 7.49], [7.154, 9.012, 9.498], [2.988, 7.134, 14.903], [7.997, 10.326, 7.37], [5.934, 3.531, 6.644], [3.774, 6.914, 6.074], [9.061, 3.426, 9.308], [2.879, 1.812, 11.118], [1.646, 5.824, 12.896], [7.532, 3.424, 6.586], [6.048, 4.343, 11.818], [3.947, 5.738, 8.825], [5.308, 9.598, 5.714], [4.627, 8.132, 5.362], [0.841, 7.464, 6.466], [4.285, 0.281, 5.296], [6.82, 1.653, 11.807], [3.794, 4.704, 14.21], [2.725, 7.085, 18.197], [1.469, 1.839, 13.805], [4.343, 5.45, 5.61], [0.047, 5.923, 9.012], [3.56, 7.358, 11.107], [7.922, 4.349, 10.054], [4.003, 6.728, 12.518], [2.857, 0.21, 11.354], [3.08, 6.142, 10.1], [7.16, 9.045, 11.984], [1.712, 0.873, 5.232], [0.231, 6.276, 12.2], [6.237, 10.218, 14.495], [3.692, 3.187, 21.89], [6.5, 8.532, 18.633], [2.406, 4.929, 16.793], [8.893, 8.433, 23.845], [1.155, 8.472, 18.752], [10.19, 3.182, 23.473], [2.278, 8.435, 22.372], [4.942, 3.183, 23.474], [6.413, 10.183, 22.082], [6.308, 1.328, 18.075], [8.986, 8.896, 14.81], [8.942, 6.682, 21.887], [9.068, 10.24, 19.754], [8.892, 1.435, 23.844], [10.189, 6.682, 23.472], [10.191, 10.182, 23.474], [7.527, 1.433, 22.369], [1.086, 4.884, 18.555], [2.533, 8.448, 20.274], [3.696, 3.029, 19.605], [4.531, 2.485, 17.46], [8.942, 10.182, 21.887], [3.644, 8.436, 23.848], [6.615, 5.126, 18.092], [2.374, 10.168, 18.255], [3.643, 4.939, 23.849], [2.277, 4.936, 22.373], [3.962, 6.662, 19.791], [4.927, 4.843, 19.346], [0.834, 4.933, 23.895], [3.643, 1.436, 23.847], [8.893, 4.934, 23.845], [1.164, 6.685, 22.084], [8.789, 0.493, 13.095], [8.943, 3.183, 21.886], [6.086, 8.432, 23.893], [7.806, 1.41, 20.259], [6.415, 3.182, 22.084], [7.341, 3.133, 18.386], [4.941, 10.182, 23.474], [0.915, 1.222, 18.027], [5.06, 8.381, 20.042], [6.085, 1.432, 23.895], [0.159, 6.71, 18.299], [1.164, 3.183, 22.085], [1.164, 10.185, 22.085], [7.528, 4.933, 22.369], [5.08, 1.514, 19.728], [2.276, 1.434, 22.373], [9.18, 6.651, 19.804], [10.37, 9.909, 18.165], [7.527, 8.433, 22.37], [3.832, 10.228, 19.705], [2.515, 4.996, 20.12], [5.17, 10.051, 18.087], [3.692, 10.184, 21.889], [4.94, 6.682, 23.473], [6.413, 6.682, 22.082], [3.693, 6.686, 21.889], [7.711, 5.001, 20.135], [7.742, 6.824, 18.302], [0.835, 8.433, 23.897], [7.652, 10.218, 18.259], [2.613, 1.371, 20.28], [8.901, 3.227, 19.801], [5.273, 6.973, 17.846], [10.29, 4.919, 20.177], [0.835, 1.432, 23.897], [9.868, 3.864, 18.058], [6.085, 4.932, 23.895], [10.223, 1.549, 19.598], [10.254, 1.698, 16.552], [6.494, 6.849, 14.273], [6.345, 4.811, 14.501], [2.322, 2.205, 15.147], [7.221, 8.602, 14.009], [8.473, 0.488, 11.02], [0.05, 2.575, 13.551], [10.259, 8.427, 20.185], [10.279, 7.683, 12.79], [3.541, 3.469, 15.984], [8.911, 3.199, 16.414], [7.756, 8.498, 20.241], [2.03, 2.978, 18.381], [3.742, 6.464, 16.579], [1.253, 0.226, 13.923], [10.034, 4.422, 15.25], [2.246, 2.395, 12.473], [7.332, 1.842, 16.091], [5.07, 4.903, 16.366], [8.1, 3.366, 13.9], [5.549, 2.672, 13.722], [10.248, 9.573, 13.433], [7.217, 1.402, 14.093], [7.528, 4.705, 16.323]]}, "structure_after_r2SCAN": {"cell_angstrom": [10.5, 10.5, 29.0], "elements": "O Si O Si O O O O O O Si O Si O O O O Si O Si O O O Si O O Si O O O O Si Si Si O O Si O Si O O O O O O O Si Si Si O Si O Si Si O Si O O O O Si O Si Si O O O O O O Si O O Hf O O Hf Hf Hf Hf O Hf O O Hf O Hf Hf Hf Hf O Hf O O O Hf O O Hf Hf O O O O O O O O O O O Hf Hf O O O O O Hf O Hf Hf O Hf Hf O O O Hf O O O O O O O Hf O O O O O O O O Tm O Sn Tm O O O Sn Sn O O Sn O O O O O O O Sn Sn O", "tags": "01110011101001001010010001100110000011100011000111010000011110111111101121121222211212222111122112211222212212121121222121121112222112111112121111111111111111111111111", "positions_angstrom": [[3.092, 1.121, 7.469], [9.446, 4.129, 13.623], [5.484, 5.576, 9.398], [6.468, 8.21, 10.784], [2.183, 6.984, 5.678], [3.866, 6.94, 7.718], [1.991, 2.067, 9.654], [0.146, 6.556, 10.492], [0.102, 10.092, 11.361], [9.058, 6.115, 8.387], [1.624, 9.814, 10.795], [5.565, 9.463, 7.311], [1.804, 0.98, 8.435], [10.472, 4.311, 9.09], [3.583, 2.873, 5.655], [0.832, 9.074, 6.316], [9.301, 2.155, 10.162], [8.568, 6.41, 6.877], [1.704, 10.024, 9.187], [7.041, 9.083, 7.872], [3.903, 4.361, 7.952], [9.48, 5.212, 12.416], [1.005, 6.893, 7.99], [4.42, 4.039, 6.438], [9.868, 6.897, 5.987], [4.856, 8.182, 10.548], [5.515, 2.838, 11.967], [9.535, 0.22, 5.308], [8.294, 2.97, 7.938], [4.228, 2.562, 11.025], [2.209, 8.353, 11.181], [8.001, 0.454, 5.841], [0.483, 0.132, 6.043], [3.167, 1.306, 5.864], [6.786, 10.088, 5.103], [8.024, 4.979, 6.254], [2.821, 6.181, 13.51], [7.088, 6.735, 10.977], [6.622, 5.251, 10.497], [7.524, 7.674, 7.119], [7.779, 2.079, 5.662], [0.487, 0.898, 7.49], [7.129, 9.032, 9.489], [2.736, 7.419, 14.587], [7.997, 10.326, 7.37], [5.934, 3.531, 6.644], [3.774, 6.914, 6.074], [9.04, 3.471, 9.317], [2.747, 1.9, 11.116], [1.428, 5.907, 12.766], [7.532, 3.424, 6.586], [5.948, 4.436, 11.761], [3.947, 5.738, 8.825], [5.308, 9.598, 5.714], [4.627, 8.132, 5.362], [0.841, 7.464, 6.466], [4.285, 0.281, 5.296], [6.675, 1.757, 11.674], [3.492, 4.835, 14.126], [2.244, 7.606, 17.93], [1.235, 2.05, 13.771], [4.343, 5.45, 5.61], [0.036, 5.964, 9.01], [3.496, 7.409, 11.03], [7.872, 4.392, 10.019], [3.896, 6.696, 12.405], [2.773, 0.302, 11.389], [3.021, 6.177, 10.041], [7.057, 9.146, 11.959], [1.712, 0.873, 5.232], [0.03, 6.432, 12.118], [6.104, 10.37, 14.486], [3.121, 3.724, 21.634], [5.991, 9.056, 18.397], [1.928, 5.46, 16.525], [8.322, 8.97, 23.589], [0.655, 8.987, 18.49], [9.619, 3.719, 23.217], [1.707, 8.972, 22.116], [4.371, 3.72, 23.218], [5.842, 10.72, 21.827], [5.928, 1.846, 18.104], [8.852, 9.011, 14.786], [8.371, 7.219, 21.631], [8.591, 10.74, 19.509], [8.322, 1.972, 23.589], [9.618, 7.219, 23.217], [9.62, 10.719, 23.218], [6.956, 1.97, 22.113], [0.591, 5.429, 18.31], [1.996, 8.968, 20.022], [3.226, 3.557, 19.406], [4.112, 3.0, 17.434], [8.371, 10.719, 21.632], [3.073, 8.973, 23.592], [6.142, 5.643, 17.84], [1.912, 10.669, 17.996], [3.072, 5.476, 23.593], [1.706, 5.473, 22.117], [3.438, 7.198, 19.568], [4.418, 5.414, 19.115], [0.263, 5.47, 23.639], [3.072, 1.973, 23.591], [8.322, 5.471, 23.59], [0.594, 7.222, 21.828], [8.61, 0.636, 13.088], [8.372, 3.72, 21.63], [5.515, 8.969, 23.637], [7.219, 1.911, 19.94], [5.844, 3.719, 21.828], [6.85, 3.706, 18.213], [4.37, 10.719, 23.218], [0.497, 1.744, 17.882], [4.537, 8.892, 19.802], [5.514, 1.97, 23.64], [-0.336, 7.23, 18.054], [0.593, 3.72, 21.83], [0.593, 10.722, 21.829], [6.957, 5.47, 22.113], [4.549, 2.024, 19.669], [1.706, 1.971, 22.117], [8.661, 7.186, 19.558], [9.908, 10.459, 17.958], [6.956, 8.97, 22.114], [3.32, 10.758, 19.48], [1.981, 5.537, 19.877], [4.712, 10.635, 17.95], [3.121, 10.721, 21.633], [4.37, 7.219, 23.217], [5.842, 7.219, 21.826], [3.122, 7.223, 21.633], [7.198, 5.559, 19.896], [7.262, 7.351, 18.03], [0.264, 8.97, 23.641], [7.206, 10.684, 18.02], [2.021, 1.906, 19.978], [8.423, 3.786, 19.563], [4.81, 7.538, 17.552], [9.78, 5.453, 19.935], [0.264, 1.969, 23.641], [9.398, 4.379, 17.83], [5.514, 5.469, 23.639], [9.688, 2.086, 19.384], [9.876, 2.181, 16.366], [6.205, 7.066, 14.095], [5.92, 5.029, 14.341], [2.004, 2.484, 15.139], [7.079, 8.754, 13.989], [8.33, 0.571, 10.998], [-0.141, 2.824, 13.42], [9.747, 8.95, 19.929], [10.11, 7.83, 12.749], [3.053, 3.885, 15.988], [8.514, 3.643, 16.187], [7.234, 9.005, 19.999], [1.61, 3.542, 18.071], [3.311, 6.929, 16.372], [1.014, 0.441, 13.959], [9.741, 4.789, 15.048], [2.092, 2.499, 12.448], [6.969, 2.236, 16.026], [4.638, 5.358, 16.246], [7.892, 3.536, 13.833], [5.361, 2.766, 13.599], [10.088, 9.724, 13.406], [7.024, 1.581, 14.095], [7.127, 5.121, 16.107]]}, "notes_on_the_results": {"known_limit": "Where our DFT code holds a lanthanide's 4f shell in the core, it uses pslibrary's PAW files with an added f projector. That projector was set by agreement with VASP, so a repeat in VASP isn't wholly independent. "}, "run_times": ["melt and quench of 2 cells with the learned potential PET-MAD, 64 runs (167 atoms): 2,134 to 5,450 s each on 4 vCPUs (AMD EPYC, Intel Xeon).", "r²SCAN relaxation in our DFT code, 127 runs (167 atoms): 148 to 1,973 s each on 16 vCPUs (AMD EPYC, Intel Xeon).", "HSE06 single point in our DFT code, 4 runs (167 atoms): 492 to 807 s each on 16 vCPUs (AMD EPYC)."]}